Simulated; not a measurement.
{"formula": "CaNiIn2", "space_group": "Cmcm", "property": "Bader charges", "method": {"name": "r²SCAN, with Bader's analysis of the density", "program": "our DFT code", "known_error": "In our tests on over 100 crystals, our DFT code's and VASP's mean charges of an element differed by 0.01 e in the median, and by about 0.3 e at most, in perchlorates, where our DFT code's match a calculation with all the electrons."}, "notes": ["A Bader charge is not an oxidation state: in a salt it's usually smaller, and in an alloy it also counts how the atoms share the space.", "Our own script averages the atoms' charges, and gives any maximum of the density on a bond between two like atoms of a non-metal or metalloid to those atoms.", "Electrons between the atoms, as in an electride, count as an atom's unless the density has a maximum there."], "structure": {"cell": {"a": 4.314, "b": 10.464, "c": 7.551}, "sites": [["Ca", "4c", 0, 0.0599, 0.25], ["Ni", "4c", 0, 0.7816, 0.25], ["In", "8f", 0, 0.3484, 0.0529]], "relaxed_in": "r²SCAN", "starting_structure": "a calculated one from the Materials Project"}, "values": {"mean_charges_e": {"Ca": 1.36, "Ni": -0.8, "In": -0.28}, "mean_basin_volumes_Å3": {"Ca": 14.4, "Ni": 18.9, "In": 26.0}}, "ground_state": {"method": "r²SCAN", "program": "our DFT code", "energy_above_hull_meV_per_atom": 2, "magnetic_order": "none"}, "run_times": {"this_property": ["Our DFT code, r²SCAN single point with Bader charges (8 atoms, 540 k-points): 39 s on 4 vCPUs (Intel Xeon)."]}}